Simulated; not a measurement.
{"formula": "MgZnSe2", "space_group": "P-4m2", "property": "point defect", "of": {"defect": "Zn on Se's site"}, "method": {"name": "DD-RSH-CAM supercell at one k-point, with the atoms relaxed from where r²SCAN+rVV10 left them after a search in PBEsol, and corrected for its size, with r²SCAN+rVV10's changes of energy in a larger supercell of 96 atoms", "program": "VASP 6.6.1, with our DFT code for the band gap and the permittivities, and pydefect 0.10.1 for the correction", "known_error": "This sort of defect wasn't checked systematically, but donors' levels deeper than 0.1 eV were 0.4 eV from measured ones on average, and anion vacancies' 0.2 eV; those tests had no larger supercell and no relaxation in the hybrid."}, "notes": ["Charges from +4 to −4 were calculated, in a supercell of 48 atoms whose images lie 10.8 Å apart. There, at one mean-value k-point, away from Γ, VASP relaxed 52 defect structures with PBEsol, and then, with r²SCAN+rVV10, the best at each charge that the defect held. A relaxation stops, often at its first step in the second functional, once it is predicted to gain under 4 meV more in the first or 8 meV in the second, and that gain is counted. One that runs out of steps may have up to 50 meV left. The size correction (after Kumagai and Oba) uses a static permittivity of 7.8 to 8.1 by axis.", "The remaining notes are on the crystal's structure and ground state.", "The gap in r²SCAN+rVV10 is typically 20 to 30% too narrow, by our tests."], "caution": "Some of these results are doubtful; see the notes after them.", "values": {"host_band_gap_eV": 3.73, "stable_charges": [4, 2, 1, 0, -1], "further_charges_may_be_stable": true, "transition_levels": [{"charges": "+4/+2", "above_valence_band_eV": 0.8, "below_conduction_band_eV": 2.93}, {"charges": "+2/+1", "above_valence_band_eV": 2.2, "below_conduction_band_eV": 1.52}, {"charges": "+1/0", "above_valence_band_eV": 2.53, "below_conduction_band_eV": 1.19}, {"charges": "0/-1", "above_valence_band_eV": 3.44, "below_conduction_band_eV": 0.29}], "capture_of_a_carrier": {"charge_before": 1, "captures": "hole", "zero_phonon_line_eV": 2.2, "relaxation_energy_eV": 0.78, "mean_phonon_energy_meV": null, "huang_rhys_factor": null, "classical_barrier_to_nonradiative_capture_eV": null, "emission_peak_if_radiative_eV": 1.42, "emission_width_at_300_K_eV": 0.49}}, "structure": {"cell": {"a": 4.08, "c": 5.817}, "sites": [["Mg", "1a", 0, 0, 0], ["Zn", "1c", 0.5, 0.5, 0.5], ["Se", "2g", 0, 0.5, 0.2629]], "relaxed_in": "r²SCAN+rVV10", "starting_structure": "an ordered model of a disordered alloy, made by putting other elements into a structure from the Materials Project or the Crystallography Open Database and relaxing it with the learned potential PET-OMat"}, "ground_state": {"method": "r²SCAN+rVV10", "program": "our DFT code", "energy_above_hull_meV_per_atom": 30, "magnetic_order": "none"}, "notes_on_the_results": {"notes": ["VASP then relaxed the perfect cell and nine of the defect's structures in DD-RSH-CAM, on the same lattice but without dispersion forces. The perfect cell's atoms moved by up to 0.02 Å, which gained 0.05 eV, and the defect's structures were given the same moves beforehand. The valence-band top is the perfect cell's highest level, moved by r²SCAN's step from its k-point to the true top, and the gap of 3.7 eV is DD-RSH-CAM's by our DFT code. DD-RSH-CAM's share of exact exchange falls from 100% at short range to 19% at long range, which is the inverse of the crystal's electronic permittivity, and is half way between at 0.4 Å.", "With r²SCAN+rVV10, VASP also relaxed the states that are stable or nearly so in a larger supercell, of 96 atoms whose images lie 14.2 Å apart, and corrected them likewise. That changed their energies by +0.17 eV at +4, +0.12 eV at +3, +0.07 eV at +2, +0.01 eV at +1, −0.11 eV at 0, +0.07 eV at −1 and +0.19 eV at −2. DD-RSH-CAM wasn't run in that cell, and its energies at those charges are given the same changes. A still larger cell might move a level by up to as much again, either way.", "As the Fermi level rises through the gap, the defect's charge goes from +4 to +2, then +1, then 0, then −1. (+4/+2) lies 0.80 eV above the valence-band top and 2.93 eV below the conduction-band bottom. It takes more than one electron at once, but there the charge +3 lies 0.02 eV higher, so near that a negative U isn't shown. (+2/+1) lies 2.20 eV above the valence-band top and 1.52 eV below the conduction-band bottom. (+1/0) lies 2.53 eV above the valence-band top and 1.19 eV below the conduction-band bottom. (0/−1) lies 3.44 eV above the valence-band top and 0.29 eV below the conduction-band bottom.", "Counting from the valence-band top, the study from r²SCAN+rVV10's energies, in HSE06's gap of 2.9 eV, has (+4/+2) at 0.17 eV; (+2/+1) at 1.43 eV; (+1/0) at 1.77 eV; (0/−1) at 2.75 eV. That puts (+4/+2) 2.77 eV, (+2/+1) 1.51 eV, (+1/0) 1.17 eV and (0/−1) 0.19 eV below HSE06's conduction-band bottom.", "At a charge of −1, with one unpaired electron and 43% of the atoms' spin on two Zn, it has 2 Zn at 2.36 to 2.41 Å and 2 Mg at 2.72 Å, where Se had 2 Zn at 2.47 Å and 2 Mg at 2.54 Å, and lies 0.5 Å off the site. At a charge of 0, it has 2 Zn at 2.38 to 2.44 Å and 2 Mg at 2.85 to 2.97 Å, where Se had 2 Zn at 2.47 Å and 2 Mg at 2.54 Å, and lies 0.6 Å off the site, and one Zn atom has moved 0.7 Å off its site. At a charge of +1, with one unpaired electron and 65% of the atoms' spin on three Zn, it has 2 Zn at 2.53 to 2.58 Å and 2 Mg at 3.09 Å, where Se had 2 Zn at 2.47 Å and 2 Mg at 2.54 Å, and lies 0.6 Å off the site. At a charge of +2, it has 3 Se at 2.70 to 2.92 Å, 2 Mg at 2.78 Å and 1 Zn at 2.78 Å, where Se had 2 Zn at 2.47 Å and 2 Mg at 2.54 Å, and lies 1.9 Å off the site. At a charge of +4, it has 3 Se at 2.38 Å, where Se had 2 Zn at 2.47 Å and 2 Mg at 2.54 Å, and lies 3.0 Å off the site.", "The defect's own relaxation in DD-RSH-CAM gained 0.03 eV at +4, 0.02 eV at +3, 0.02 eV at +2, 0.05 eV at +1, 0.05 eV at 0, 0.04 eV at −1, 0.04 eV at −2, 0.04 eV at −3 and 0.05 eV at −4.", "At a charge of +1 the defect can capture a hole from the valence-band top, which frees 2.20 eV. The atoms then rearrange, by 18.1 amu^½ Å in mass-weighted distance, and give 0.78 eV to phonons, so the emission peaks at 1.42 eV. Of that relaxation, 0.25 eV is the correction for the cell's size, mostly for the ions' polarisation beyond it. The motion and its forces are only those within the cell. An atom moves by 1.5 Å or more, so that distance is too long if a like site lies nearer. By the forces that set off that motion, the phonons' mean energy is 21 meV, and so the Huang–Rhys factor is 38. That makes the band 0.30 eV wide at half its height in the cold, and 0.49 eV at 300 K. The two states' parabolas cross 0.65 eV up, which is the classical barrier to capture without light. Any error in DD-RSH-CAM's gap passes into these energies. One pair of parabolas doesn't describe so long a move, so the phonons' energy, the Huang–Rhys factor and the barrier can't be trusted. This hybrid's light wasn't checked against measurement.", "At a charge of +4 it has moved so far that it is really an interstitial beside a vacancy. Only the nearest neighbours are listed, so longer bonds may be left out.", "The remaining notes are on the crystal's structure and ground state.", "Another structure of this formula, one from Alexandria in space group Pna2_1, lies 6 meV per atom below the crystal."]}, "run_times": {"this_property": ["Our DFT code, r²SCAN DFPT permittivity and Born charges with their ground state (4 atoms, 150 k-points, further k-points of its own for the field's response): 29 s on 4 vCPUs (AMD EPYC).", "Our DFT code, RPA@r²SCAN dielectric matrix at one q-point with its ground state (4 atoms, 4 k-points, 869 empty bands, 150 eV screening cutoff): 8 s on 4 vCPUs (AMD EPYC).", "Our DFT code, DD-RSH-CAM single point (4 atoms, 108 k-points): 15 s on 16 vCPUs (AMD EPYC).", "Our DFT code, DD-RSH-CAM's screened stand-in single point with band energies (4 atoms, 108 k-points, bands at 1 k-point): 17 s on 16 vCPUs (AMD EPYC).", "Our DFT code, r²SCAN single point, 2 runs (4 atoms): 5 s (96 k-points) and 6 s (392 k-points) on 4 vCPUs (AMD EPYC).", "Our DFT code, r²SCAN single point with band energies, 3 runs (4 atoms): from 4 s (96 k-points, bands at 3 k-points) to 8 s (96 k-points, bands at 78 k-points) on 4 vCPUs (AMD EPYC), summing to 17 s.", "Our DFT code, HSE06 single point with band energies (4 atoms, 108 k-points, bands at 1 k-point): 15 s on 16 vCPUs (AMD EPYC).", "Our DFT code, r²SCAN DFPT Γ-point phonons, permittivity and Born charges with their ground state (4 atoms, 150 k-points, further k-points of its own for the field's response): 31 s on 4 vCPUs (AMD EPYC).", "pydefect, finite-size charge corrections, 68 runs: 2 to 4 s each on 4 vCPUs, summing to 2.7 min.", "Its runs, timed or not, include those on the perfect crystal, and the semilocal search for the defect's structures."]}}